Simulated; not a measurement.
{"formula": "Ga7Al5", "space_group": "C2/m", "property": "optical response and colour of a metal", "method": {"name": "r²SCAN", "program": "dft", "known_error": "In our tests on 21 metals, its reflectance near 633 nm missed the measured one by 4 percentage points in the median, but by 19 to 28 in copper, TiN and AuAl₂, and in an earlier test by 38 in VN."}, "notes": ["The spectrum is that of independent particles, without local fields or spin–orbit coupling. The free electrons' damping isn't calculated, but taken as 0.1 eV. The transitions between bands are smeared by 0.1 eV, and their lifetimes, which would smooth peaks and dips, are left out.", "A reflectance is a flat surface's at normal incidence, and the colour is that of its mirror reflection in daylight. They and ε are means over polarisations. The film is free-standing and has that mean ε, and the sunlight is AM1.5G. The sphere is far smaller than the wavelength, and a value for a range is a mean over photon energy.", "The lowest plasmon is taken as the first energy at which ε₁ rises through zero with an ε₂ under 2, or under 5 if that zero is sharp. The strongest peak of energy loss can lie far higher. Over 8 eV ε₁ often grazes zero, so the plasmon can be many eV wide, and another zero could have counted. Its energy hasn't been tested against measurement."], "values": {"unscreened_plasma_energy_of_free_electrons_eV": 10.45, "least_unscreened_plasma_energy_over_polarisations_eV": 10.12, "polarisation_of_plasmon_and_onset": "none, as they are those of the mean ε", "lowest_plasmon_eV": 14.46, "interband_onset_eV": null, "reflectance_percent": {"450 nm": 95, "550 nm": 95, "633 nm": 95, "650 nm": 95}, "permittivity_at_633_nm": {"ε1": -64, "ε2": 14}, "interband_ε2": {"0.5 eV": 334, "0.75 eV": 177, "1 eV": 91, "1.25 eV": 50, "1.5 eV": 29, "2 eV": 12, "3 eV": 3.6, "5 eV": 0.73}, "plasmonic_quality_−ε1/ε2_at_633_nm": 4.5, "colour_CIELAB": {"L*": 98, "a*": 0, "b*": 0, "C*": 0}, "sunlight_absorbed_by_an_opaque_piece_percent": 5, "daylight_through_a_10_nm_film_percent": 8, "width_of_hyperbolic_range_eV": 0.0, "absorption_of_a_small_sphere_in_water_um2_per_um3": {"400 to 700 nm": 1.4, "700 to 1350 nm": 0.37}, "mean_interband_ε2_from_800_to_2500_nm": 118}, "structure": {"cell": {"a": 14.628, "b": 2.92, "c": 10.545, "beta": 116.11}, "sites": [["Ga", "2a", 0, 0, 0], ["Ga", "4i", 0.1405, 0, 0.7575], ["Ga", "4i", 0.167, 0, 0.5084], ["Ga", "4i", 0.4704, 0, 0.7487], ["Al", "2d", 0, 0.5, 0.5], ["Al", "4i", 0.1924, 0, 0.2513], ["Al", "4i", 0.3325, 0, 0.9955]], "relaxed_in": "r²SCAN", "starting_structure": "a calculated one from the Alexandria database"}, "ground_state": {"method": "r²SCAN", "program": "dft", "energy_above_hull_meV_per_atom": 113, "magnetic_order": "none"}, "notes_on_the_results": {"notes": ["The free electrons' plasma energy is 10.45 eV (11.0 at 47° from a, 10.2 along b and 10.1 at 21° from c). With the transitions between bands, the lowest plasmon lies at 14.46 eV, where the mean ε₁ rises through zero and ε₂, with the free electrons' part, is 0.04.", "The mean ε₂ of the transitions between bands is already over 1 at 0.3 eV, the lowest energy that is looked at, so no onset is given. But it falls under 1 higher up. Counting only energies below 5 eV, it stays there longest from 4.55 eV, and that stretch lasts up to 19 eV, as far as is looked. A clear window, in which it stays under 1 just above the plasmon, is looked for only where the plasmon lies under 5 eV.", "The absorption of a small sphere of it in water has no strong, clear peak between 0.5 and 5 eV, but rises to 13 μm² per μm³ by 5 eV. The sphere's plasmon needs ε₁ near −3.5 and a small ε₂."]}, "run_times": {"this_property": ["r²SCAN single point with independent-particle optics (12 atoms, 300 k-points, 118 bands, k·p interpolation between the k-points): 78 s on 16 vCPUs (AMD EPYC)."]}}